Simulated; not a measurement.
{"formula": "ScNb3In2C2", "space_group": "P3m1", "property": "electric field gradients and quadrupole couplings", "method": {"name": "r²SCAN", "program": "dft", "known_error": "In our tests on 74 crystals, 83 quadrupole couplings of various elements lay typically 10% from the measured ones, and within 25% four times in five, though small ones can be far off."}, "notes": ["The gradients are for atoms at rest. Vzz is the tensor's principal value of largest size. A coupling is the size of eQVzz/h, for the isotope's tabulated quadrupole moment Q (Stone, IAEA, INDC(NDS)-0833, 2021). A site's number counts its element's sites in the structure's order.", "Spin–orbit coupling is left out, which can move the gradients at and beside In. In our tests it moved some heavy elements' by next to nothing, and Bi's in Bi₂Se₃ by over half."], "caution": "Some of these results are doubtful; see the notes after them.", "structure": {"cell": {"a": 3.208, "c": 14.617}, "sites": [["Sc", "1a", 0, 0, 0], ["Nb", "1a", 0, 0, 0.3414], ["Nb", "1b", "1/3", "2/3", 0.5027], ["Nb", "1b", "1/3", "2/3", 0.8327], ["In", "1a", 0, 0, 0.6678], ["In", "1b", "1/3", "2/3", 0.1745], ["C", "1c", "2/3", "1/3", 0.4213], ["C", "1c", "2/3", "1/3", 0.9123]], "relaxed_in": "r²SCAN", "starting_structure": "a calculated one, made by putting other elements into a structure from the Materials Project or the Crystallography Open Database and relaxing it with the learned potential PET-OMat"}, "values": {"sites": {"Sc": {"Vzz_1e21_V_per_m2": 1.87, "asymmetry": 0.0, "isotope": "45Sc", "quadrupole_coupling_size_MHz": 9.95, "highest_NQR_line_MHz": 2.13}, "Nb1": {"Vzz_1e21_V_per_m2": 1.87, "asymmetry": 0.0, "isotope": "93Nb", "quadrupole_coupling_size_MHz": 14.4, "highest_NQR_line_MHz": 2.41}, "Nb2": {"Vzz_1e21_V_per_m2": 3.1, "asymmetry": 0.0, "isotope": "93Nb", "quadrupole_coupling_size_MHz": 24.0, "highest_NQR_line_MHz": 4.0}, "Nb3": {"Vzz_1e21_V_per_m2": 5.08, "asymmetry": 0.0, "isotope": "93Nb", "quadrupole_coupling_size_MHz": 39.3, "highest_NQR_line_MHz": 6.55}, "In1": {"Vzz_1e21_V_per_m2": -21.6, "asymmetry": 0.0, "Vzz_axis": "along c", "isotope": "115In", "quadrupole_coupling_size_MHz": 403, "highest_NQR_line_MHz": 67.2}, "In2": {"Vzz_1e21_V_per_m2": -24.8, "asymmetry": 0.0, "Vzz_axis": "along c", "isotope": "115In", "quadrupole_coupling_size_MHz": 464, "highest_NQR_line_MHz": 77.3}, "C1": {"Vzz_1e21_V_per_m2": 0.09, "asymmetry": 0.0}, "C2": {"Vzz_1e21_V_per_m2": -0.03}}}, "ground_state": {"method": "r²SCAN", "program": "dft", "energy_above_hull_meV_per_atom": 10, "magnetic_order": "none"}, "notes_on_the_results": {"notes": ["By Löwdin's projections, In1's p orbital along the axis of Vzz holds 0.98 electrons, and the two across it 0.63 each on average; In2's p orbital along the axis of Vzz holds 1.06 electrons, and the two across it 0.63 each on average. These counts move charge from anions to cations, so they compare only between sites with like neighbours, and to about 0.03 electron. In our tests such counts followed large changes of a gradient, but not always those of about 10%.", "At Sc, Nb1, Nb2, Nb3, C1 and C2, a coarser mesh of k-points may change the gradient by up to a quarter, or by 0.04 × 10²¹ V/m² where it is small.", "At C2 the asymmetry comes out as 0.00. Only Vzz is given as a value, and it shows only that the gradient is near zero, since in a metal so small a one may be mostly the k-mesh's noise."]}, "run_times": {"this_property": ["r²SCAN single point with electric field gradients, 2 runs (8 atoms): 14 s (1,800 k-points) and 24 s (3,528 k-points) on 16 vCPUs (AMD EPYC).", "r²SCAN single point (8 atoms, 900 k-points): 21 s on 4 vCPUs (AMD EPYC).", "Together these used 12 vCPU-minutes."]}}